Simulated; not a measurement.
{"formula": "Y8GeTe3S3", "space_group": "R-3m", "property": "relaxed structure and formation energy", "method": {"name": "r²SCAN+rVV10", "program": "dft"}, "notes": ["A learned potential took the relaxation's first steps, and DFT finished it. No distortion of lower symmetry was looked for, except any that an order of spins or orbitals brings, so the crystal may be unstable against one.", "The values with spin–orbit coupling rest on a further run, with no atom moved. All the others leave it out.", "The hull is built from a list of measured and predicted phases of these elements, in the same method. Most of those were relaxed by a learned potential and then loosely by DFT, which in a few left the potential's cell as it was.", "In our tests the cohesive energies of 22 transition metals missed by 0.4 eV per atom on average, and a compound carries its elements' errors in proportion.", "The states at the Fermi level are averaged over about 0.1 eV.", "A label such as Y1 counts that element's sites, in the structure's order.", "Our list of phases has no other structure of this formula, so none was compared."], "structure": {"cell": {"a": 8.092, "c": 20.75}, "sites": [["Y", "6c", 0, 0, 0.2653], ["Y", "18h", 0.1623, 0.8377, 0.594], ["Ge", "3a", 0, 0, 0], ["Te", "9d", 0.5, 0, 0.5], ["S", "9e", 0.5, 0, 0]], "relaxed_in": "r²SCAN+rVV10", "before_relaxation": {"source": "a calculated one from the Alexandria database", "space_group": "R-3m", "cell": {"a": 8.133, "c": 20.894}, "sites": [["Y", "6c", 0, 0, 0.2658], ["Y", "18h", 0.1624, 0.8376, 0.5942], ["Ge", "3a", 0, 0, 0], ["Te", "9d", 0.5, 0, 0.5], ["S", "9e", 0.5, 0, 0]]}}, "values": {"formation_energy_eV_per_atom": -1.706, "energy_above_hull_meV_per_atom": 54, "cohesive_energy_eV_per_atom": 5.41, "band_gap_eV": 0.0, "states_at_fermi_level_per_eV_per_atom": 0.4, "unenhanced_sommerfeld_coefficient_mJ_per_K2_per_mol_of_atoms": 0.95, "density_g_per_cm3": 5.35, "volume_Å3_per_atom": 26.15, "magnetic_order": "none", "formation_energy_with_spin_orbit_eV_per_atom": -1.703, "band_gap_with_spin_orbit_eV": 0.0, "states_at_fermi_level_with_spin_orbit_per_eV_per_atom": 0.4, "dimensions_of_bonding": 3, "is_polar": false, "nearest_neighbours_Å": {"Y–S": 2.73, "Y–Ge": 2.83, "Y–Te": 3.07}, "neighbours": {"Y1": "3 S at 2.73 Å and 3 Te at 3.11 Å [YS₃Te₃ octahedron, angles 81 to 96°]", "Y2": "2 S at 2.76 Å, 1 Ge at 2.83 Å and 2 Te at 3.07 Å [YS₂Te₂, flat, with angles of 83, 91, 94 and 173°]", "Ge": "6 Y at 2.83 Å [octahedron, angles 86 to 94°]", "Te": "6 Y (4 at 3.07 and 2 at 3.11 Å)", "S": "6 Y (2 at 2.73 and 4 at 2.76 Å)"}, "shortest_distances_of_other_pairs_Å": {"Y–Y": 3.7}, "lowest_mixture_of_other_formulas": [{"formula": "Y2TeS", "space_group": "P6_3/mmc", "share_of_atoms": 0.48, "formation_energy_eV_per_atom": -1.982, "structure_is_by_analogy": true}, {"formula": "Y3GeTe2", "space_group": "C2/m", "share_of_atoms": 0.24, "formation_energy_eV_per_atom": -1.526, "structure_is_by_analogy": true}, {"formula": "Y4GeS3", "space_group": "I4/mmm", "share_of_atoms": 0.213, "formation_energy_eV_per_atom": -2.073, "structure_is_by_analogy": true}, {"formula": "Y", "share_of_atoms": 0.067}], "energy_above_that_mixture_meV_per_atom": 54}, "notes_on_the_results": {"notes": ["Through its 3 Te and 3 S, Y1 shares edges with 12 Y, and corners with 6 Y (Y–S/Te–Y 180°). Through its 2 Te and 2 S, Y2 shares edges with 4 Y, and corners with 12 Y (Y–S/Te–Y 85 to 180°). That count leaves out Ge.", "The formation energy is relative to hcp Y (ferromagnetic in r²SCAN+rVV10, unlike the real metal; the moments lower that metal by about 40 meV per Y atom), diamond Ge, trigonal Te and orthorhombic S₈.", "No lower state came from starting with parallel spins."], "on_the_method": {"known_error": "On compounds with a large volume per atom in our tests, it missed measured formation enthalpies by 0.06 eV per atom and volumes by 1.7% on average. Its competing phases and elements may have used any of our builds. Put on one zero, their energies agreed within 0.13 meV per atom in nine of ten, but about one magnetic run in fifty ended in another state."}}, "run_times": {"relaxation_and_ground_state": ["The learned potential PET-MAD, first guess at the structure, which DFT may not use (15 atoms): 9 s on 4 vCPUs (Intel Xeon).", "r²SCAN+rVV10 single point, 2 runs (15 atoms): 15 s (108 k-points, light settings) and 28 s (3×3×3 k-mesh, spin-polarised) on 4 vCPUs (AMD EPYC).", "r²SCAN+rVV10 single point, 3 runs (15 atoms): from 9 s (6×6×6 k-mesh) to 11 s (108 k-points, spin-polarised, light settings) on 16 vCPUs (AMD EPYC), summing to 30 s.", "r²SCAN+rVV10 relaxation (15 atoms, 100 k-points, 5 steps): 13 s on 16 vCPUs (AMD EPYC).", "r²SCAN+rVV10 single point with band energies (15 atoms, 5×5×5 k-mesh, bands at 65 k-points): 12 s on 16 vCPUs (AMD EPYC).", "r²SCAN+rVV10 single point with density of states (15 atoms, 4×4×4 k-mesh, 8×8×8 k-mesh for the density of states): 14 s on 16 vCPUs (AMD EPYC).", "r²SCAN+rVV10+SOC single point with density of states (15 atoms, 4×4×4 k-mesh, 8×8×8 k-mesh for the density of states): 34 s on 16 vCPUs (AMD EPYC).", "Together these used 31 vCPU-minutes."]}}